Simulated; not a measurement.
{"formula": "Gd3CuSiS7", "space_group": "P6_3", "property": "surface energy and band edges", "of": {"face": "(0 0 0 1)", "terminations": ["S (out of 4 S), with 3 Gd at 1.27 Å beneath it as cut", "Si, with 3 S (out of 4 S) at 0.84 Å and CuS3 at 2.20 Å beneath it as cut"]}, "method": {"name": "r²SCAN on a slab, with HSE06 for the band edges that are marked so", "program": "dft"}, "notes": ["The cut isn't flat, but goes round some atoms.", "The cut breaks 10.4 Gd–S (2.87 to 3.12 Å) and 2.3 Si–S (2.10 Å) bonds per nm², besides 1.2 Cu–Cu (2.86 Å) contacts, for the two new faces together.", "The slab's two sides differ, so its energy and stress are their means, and any pair of numbers is in the order of the terminations.", "The slab is bare and stoichiometric. A learned potential (PET-OMat, with Tb for Gd) chose its cut and starting positions, from which r²SCAN relaxed it, with its middle held.", "The remaining notes are on the crystal's structure and ground state.", "The gap in r²SCAN is typically 20 to 30% too narrow, by our tests.", "r²SCAN can choose the wrong magnetic order, or give one to a crystal that really has none."], "caution": "Some of these results are doubtful; see the notes after them.", "values": {"mean_surface_energy_J_per_m2": null, "ionisation_energy_eV": null, "electron_affinity_eV": null}, "structure": {"cell": {"a": 9.976, "c": 5.72}, "sites": [["Gd", "6c", 0.1271, 0.3571, 0], ["Cu", "2a", 0, 0, 0.4634], ["Si", "2b", "1/3", "2/3", 0.5888], ["S", "2b", "1/3", "2/3", 0.2217], ["S", "6c", 0.0911, 0.2544, 0.4771], ["S", "6c", 0.1088, 0.5851, 0.7349]], "relaxed_in": "r²SCAN", "starting_structure": "a calculated one from the Materials Project", "slab": {"atoms": 72, "thickness_A": 17.2, "surface_cell": {"a": 9.98, "b": 9.98, "gamma": 120.0}}}, "ground_state": {"method": "r²SCAN", "program": "dft", "energy_above_hull_meV_per_atom": 0, "magnetic_order": "ferrimagnetic", "kind_of_order_is_decided_in_this_method": false}, "notes_on_the_results": {"notes": ["The slab, or the cell that it's set against, may not have kept the crystal's state of spins and orbitals, since the slab has under a quarter of that cell's gap. So its figures are unreliable, and none is given as a value.", "The remaining notes are on the crystal's structure and ground state.", "The magnetic order is undecided, since the lowest states are too close to rank with confidence.", "The gap depends on the order: in r²SCAN and on the same k-points, another state, with opposed spins and no net moment, has a gap that is 0.05 eV wider."], "on_the_method": {"known_error": "None applies, since it gives no value."}}, "run_times": {"this_property": ["The learned potential PET-OMat, first guess at the structure, which DFT may not use (24 atoms): 9 s on 4 vCPUs (Intel Xeon).", "The learned potential PET-OMat, screening and relaxations of candidate slabs, 5 runs: from 57 s (at most 96 atoms, 1 face) to 5.2 min (at most 96 atoms, 12 faces) on 16 vCPUs, summing to 13 min.", "r²SCAN relaxation in a fixed cell, 9 runs (spin-polarised, cell with vacuum): from 55 s (72 atoms, 3 k-points, 5 steps) to 12 min (120 atoms, 8 k-points, 6 steps) on 16 vCPUs, summing to 45 min.", "r²SCAN single point, 24 runs (spin-polarised): from 16 s (24 atoms, 36 k-points) to 10 min (72 atoms, 36 k-points, cell with vacuum) on 16 vCPUs, summing to 71 min.", "r²SCAN single point, 2 runs (spin-polarised, cell with vacuum): 35 min (120 atoms, 30 k-points) and 75 min (72 atoms, 36 k-points) on 32 vCPUs (Intel Xeon).", "r²SCAN single point with band energies, 4 runs (spin-polarised): from 16 s (24 atoms, 36 k-points, bands at 1 k-point) to 22 min (120 atoms, 10 k-points, bands at 18 k-points, cell with vacuum) on 16 vCPUs, summing to 40 min.", "HSE06 single point with band energies (24 atoms, 36 k-points, bands at 3 k-points, spin-polarised): 3.4 min on 32 vCPUs (Intel Xeon).", "HSE06 single point, 4 runs (spin-polarised, cell with vacuum): from 5.0 min (48 atoms, 6 k-points) to 19 min (48 atoms, 9 k-points) on 16 vCPUs, summing to 42 min.", "Together these used 117 vCPU-hours.", "These runs were for 7 cuts of its faces together."]}}